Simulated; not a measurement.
{"formula": "Ba3P3O10Cl", "space_group": "Pca2_1", "property": "a calculation that gave no result", "of": "a U for most anions' p and metals' d shells, and the gap", "method": {"name": "ACBN0, starting from the crystal as relaxed in r²SCAN", "program": "Octopus 16.4", "in_general": "ACBN0 gives most anions' p shells and most metals' filled or filling d shells a U, from their Hartree–Fock energy, self-consistently in PBEsol without spin–orbit coupling. Its orbitals aren't orthogonalised, which can change gaps by 1 eV. A magnet starts from its ground state's order, and its orbitals' states aren't searched. On 67 crystals, four magnetic, our tests missed measured gaps by 0.5 eV on average, and by up to 2.4. Our own scripts read the gaps from them."}, "notes": ["Its times may leave out other runs that it had begun."], "structure": {"cell": {"a": 14.265, "b": 5.607, "c": 14.203}, "sites": [["Ba", "4a", 0.0582, 0.0126, 0], ["Ba", "4a", 0.1838, 0.5013, 0.4265], ["Ba", "4a", 0.2027, 0.9981, 0.7127], ["P", "4a", 0.0327, 0.4997, 0.6537], ["P", "4a", 0.0833, 0.5132, 0.8605], ["P", "4a", 0.1789, 0.4904, 0.1306], ["O", "4a", 0.0085, 0.5159, 0.9361], ["O", "4a", 0.0243, 0.5377, 0.7637], ["O", "4a", 0.0484, 0.2415, 0.6315], ["O", "4a", 0.0686, 0.4099, 0.1247], ["O", "4a", 0.0988, 0.6769, 0.6103], ["O", "4a", 0.1381, 0.2809, 0.8577], ["O", "4a", 0.1469, 0.731, 0.8652], ["O", "4a", 0.1864, 0.7347, 0.0854], ["O", "4a", 0.2096, 0.4855, 0.2322], ["O", "4a", 0.2219, 0.2904, 0.072], ["Cl", "4a", 0.1204, 0.9979, 0.3605]], "relaxed_in": "r²SCAN", "starting_structure": "a measured one from the Crystallography Open Database"}, "notes_on_the_results": {"notes": ["The calculation was stopped at our limit on time or memory, which doesn't show that ACBN0 fails here."]}, "run_times": {"this_calculation": ["Octopus, PBEsol ACBN0 self-consistent DFT+U ground state, unfinished (68 atoms, 16 k-points, 34×84×84 real-space grid): 5.8 h on 60 vCPUs (Intel Xeon)."]}}